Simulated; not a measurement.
{"material": "amorphous Si₆₉Al₃₁ oxynitride with 7% N", "family": "silicate glasses and oxynitrides", "design": {"base": "Si", "second": "Al", "second_percent": 31, "third": null, "third_percent": 0, "fourth": null, "fourth_percent": 0, "nitrogen": 7}, "nominal_atomic_percent": {"Al": 11.14, "N": 4.48, "O": 59.58, "Si": 24.8}, "method": "One cell of this glass, which learned potentials quenched from the melt and DFT then relaxed. One cell's values scatter about the glass's. Springs kept the hot anions from pairing. So fast a quench leaves more disorder than a real glass has, and the composition may really crystallise or unmix. VASP then calculated the cells in r²SCAN+rVV10 at one k-point, without spin. A cell counts as relaxed if no force is over 0.15 eV/Å. A learned potential proposes how the ions follow a strain or a field, and directions in which it slides are pinned. That can leave one cell's modulus a fifth too high. The moduli are Voigt's averages, an upper bound. Neighbours are counted within 1.32 times the cation's usual distance to its three nearest anions, and their means are over the cations. The mean bond length averages each kind of bond's median. The formation energy is from the elements' crystals and molecules, whose runs had their own cutoff and k-meshes, with no correction. The electrons' responses are plain r²SCAN's. The spectrum is of independent electrons on a finer mesh, with the empty bands raised by HSE06's shift. Tauc's line is fitted where α is 30,000 to 200,000 per cm, and no gap is given where it ends well below the cells' lowest transitions. The index is at 633 nm, from ε∞ in a finite field, with that spectrum's dispersion.", "check_against_measurements": {"summary": "Against measurements on dense films and bulk glasses of oxides and oxynitrides, this method's mean error, and its root-mean-square error in a change, were: density 1% low and 5% (45 cases); Young's modulus 18% low and 21% (29 cases); index 1% high and 3% (34 cases); dielectric constant κ 3% low and 37% (76 cases); Tauc gap 13% low and 23% (31 cases, and 1 with no value). Over amorphous materials of all sorts, they were 1% high and 2% for 50 bond lengths, and 1% high and 13% for 53 coordination numbers. No formation energy or thermal conductivity was compared.", "properties": {"density": {"bar": "met", "least_change_taken_as_resolved": "12%"}, "Young's modulus": {"bar": "missed, with an error in a change of 21% (23% among films), against a bar of 11% and 64% for predicting no change", "least_change_taken_as_resolved": "26%"}, "refractive index": {"bar": "missed, with an error in a change of 4.1% among films, against a bar of 3.5% and 19% for predicting no change", "least_change_taken_as_resolved": "7%"}, "dielectric constant κ": {"bar": "missed, with an error in a change of 37% (45% among films), against a bar of 15% and 90% for predicting no change", "least_change_taken_as_resolved": "57%"}, "Tauc gap": {"bar": "missed, with an error in a change of 23%, against a bar of 9% and 39% for predicting no change", "least_change_taken_as_resolved": "26%"}, "mean bond length": {"bar": "missed, with an error in a change of 2.7% among films, against a bar of 2% and 22% for predicting no change", "least_change_taken_as_resolved": "4%"}, "mean coordination number": {"bar": "missed, with an error in a change of 13% (15% among films), against a bar of 10% and 69% for predicting no change", "least_change_taken_as_resolved": "17%"}}}, "atoms_in_the_cell": {"Al": 11, "N": 5, "O": 59, "Si": 25}, "density_g_per_cm3": 2.464, "youngs_modulus_gpa": 104.256, "mean_coordination": 4.111, "mean_bond_length_angstrom": 1.69, "formation_energy_ev_per_atom": -2.837, "bulk_modulus_gpa": 70.491, "shear_modulus_gpa": 41.586, "failures": [], "structure_from_the_learned_potential": {"cubic_cell_side_angstrom": 11.087, "positions_angstrom": {"Al": [[5.337, 5.532, 1.873], [8.124, 2.764, 3.196], [6.585, 8.39, 3.147], [6.173, 6.403, 10.175], [9.946, 0.451, 10.228], [4.096, 0.666, 10.93], [9.464, 6.132, 9.939], [5.254, 9.408, 0.447], [7.085, 4.087, 8.148], [10.813, 8.766, 11.048], [0.436, 7.058, 8.073]], "N": [[3.552, 5.8, 1.207], [8.072, 8.756, 2.061], [2.314, 9.962, 8.556], [8.677, 3.951, 7.306], [4.385, 6.057, 9.555]], "O": [[5.442, 1.523, 5.743], [4.711, 10.829, 7.459], [10.929, 1.5, 0.477], [10.979, 0.209, 8.902], [0.46, 10.414, 6.513], [9.2, 9.335, 5.74], [7.866, 6.997, 10.981], [6.971, 5.916, 8.616], [4.315, 2.223, 3.44], [5.575, 1.464, 10.637], [1.022, 2.83, 9.566], [0.396, 3.307, 7.181], [8.351, 1.082, 10.106], [6.793, 10.164, 0.265], [2.585, 1.429, 11.081], [7.165, 10.785, 6.364], [6.775, 8.732, 4.769], [9.826, 2.201, 2.99], [4.208, 10.725, 1.274], [2.457, 9.622, 2.935], [0.298, 9.044, 4.326], [0.925, 5.871, 2.124], [9.442, 9.847, 10.915], [0.134, 8.406, 1.878], [6.291, 5.055, 0.364], [7.218, 8.38, 7.315], [5.594, 3.777, 7.402], [10.788, 5.446, 8.599], [8.971, 4.669, 10.718], [6.597, 1.407, 8.185], [5.179, 4.663, 3.323], [5.238, 7.651, 0.128], [1.935, 1.279, 7.583], [2.983, 3.668, 7.908], [8.845, 0.292, 1.643], [5.025, 8.823, 2.421], [0.363, 8.321, 9.375], [4.37, 8.279, 8.044], [9.316, 6.376, 2.214], [9.129, 7.188, 8.553], [7.881, 6.196, 6.137], [10.266, 5.137, 5.865], [7.1, 3.295, 9.817], [10.54, 6.958, 0.091], [1.087, 9.894, 11.07], [2.702, 7.995, 10.691], [7.711, 3.25, 1.536], [4.732, 10.892, 3.912], [0.053, 7.781, 6.585], [3.757, 3.788, 5.441], [6.663, 6.7, 2.385], [4.165, 5.886, 6.863], [8.161, 4.038, 4.423], [0.234, 11.02, 2.554], [2.137, 6.834, 8.208], [1.524, 3.711, 0.857], [4.45, 10.159, 10.007], [2.589, 4.18, 3.164], [6.907, 1.532, 3.564]], "Si": [[7.614, 4.029, 0.182], [10.803, 9.128, 5.843], [3.98, 3.749, 3.865], [1.309, 2.375, 11.072], [10.241, 1.028, 2.031], [8.653, 4.782, 5.733], [10.797, 6.774, 1.716], [6.888, 1.615, 9.751], [8.207, 10.038, 0.983], [2.2, 4.886, 1.782], [1.641, 2.797, 8.055], [8.022, 7.153, 1.525], [3.757, 6.783, 10.923], [7.857, 6.935, 7.593], [5.442, 1.287, 4.134], [1.768, 9.058, 9.868], [4.005, 9.792, 8.432], [4.004, 10.071, 2.756], [7.607, 9.288, 6.007], [1.097, 11.012, 7.869], [0.825, 9.568, 2.932], [3.726, 6.753, 8.148], [4.158, 4.258, 6.92], [10.336, 4.414, 7.354], [5.976, 0.602, 6.936]]}}, "structure_relaxed_by_dft": {"cubic_cell_side_angstrom": 11.07, "positions_angstrom": {"Al": [[5.336, 5.512, 1.878], [8.113, 2.757, 3.192], [6.574, 8.367, 3.143], [6.168, 6.391, 10.163], [9.926, 0.45, 10.219], [4.08, 0.661, 10.918], [9.444, 6.125, 9.921], [5.251, 9.391, 0.448], [7.078, 4.081, 8.143], [10.795, 8.751, 11.031], [0.444, 7.046, 8.066]], "N": [[3.558, 5.78, 1.204], [8.059, 8.737, 2.059], [2.308, 9.949, 8.542], [8.664, 3.952, 7.292], [4.389, 6.04, 9.537]], "O": [[5.435, 1.533, 5.73], [4.706, 10.809, 7.437], [10.908, 1.504, 0.475], [10.965, 0.216, 8.9], [0.451, 10.401, 6.504], [9.182, 9.309, 5.737], [7.856, 6.978, 10.957], [6.964, 5.901, 8.609], [4.309, 2.213, 3.422], [5.558, 1.471, 10.636], [1.011, 2.838, 9.544], [0.412, 3.321, 7.149], [8.34, 1.094, 10.098], [6.785, 10.155, 0.26], [2.574, 1.431, 11.054], [7.161, 10.781, 6.351], [6.756, 8.716, 4.765], [9.816, 2.215, 2.997], [4.195, 10.707, 1.273], [2.452, 9.592, 2.932], [0.293, 9.027, 4.319], [0.938, 5.877, 2.113], [9.425, 9.833, 10.898], [0.118, 8.4, 1.875], [6.286, 5.045, 0.371], [7.197, 8.38, 7.316], [5.601, 3.775, 7.375], [10.77, 5.44, 8.583], [8.961, 4.654, 10.692], [6.577, 1.408, 8.18], [5.169, 4.65, 3.328], [5.235, 7.641, 0.12], [1.936, 1.284, 7.567], [2.991, 3.669, 7.908], [8.839, 0.293, 1.644], [5.022, 8.808, 2.408], [0.362, 8.308, 9.362], [4.362, 8.265, 8.026], [9.3, 6.354, 2.21], [9.113, 7.181, 8.537], [7.854, 6.195, 6.124], [10.239, 5.136, 5.839], [7.08, 3.294, 9.805], [10.518, 6.946, 0.09], [1.088, 9.876, 0.0], [2.696, 7.974, 10.674], [7.704, 3.219, 1.527], [4.729, 10.868, 3.912], [0.065, 7.763, 6.577], [3.738, 3.763, 5.438], [6.652, 6.683, 2.383], [4.168, 5.879, 6.838], [8.125, 4.036, 4.409], [0.241, 11.014, 2.553], [2.139, 6.806, 8.199], [1.512, 3.713, 0.857], [4.444, 10.141, 9.992], [2.576, 4.167, 3.164], [6.907, 1.513, 3.552]], "Si": [[7.604, 4.019, 0.185], [10.786, 9.109, 5.836], [3.966, 3.734, 3.862], [1.298, 2.379, 11.05], [10.228, 1.039, 2.037], [8.626, 4.778, 5.719], [10.779, 6.765, 1.715], [6.871, 1.614, 9.747], [8.195, 10.023, 0.986], [2.202, 4.881, 1.781], [1.642, 2.802, 8.037], [8.011, 7.139, 1.52], [3.755, 6.767, 10.904], [7.837, 6.929, 7.583], [5.438, 1.281, 4.123], [1.768, 9.049, 9.859], [3.999, 9.778, 8.418], [3.995, 10.049, 2.754], [7.591, 9.277, 6.001], [1.093, 10.999, 7.859], [0.821, 9.556, 2.926], [3.729, 6.734, 8.135], [4.158, 4.25, 6.906], [10.321, 4.411, 7.33], [5.967, 0.609, 6.922]]}}, "run_times": ["melt and quench on the learned potential PET-MAD-S 1.6 (with VASP's single points, to correct its pressure), 6 runs (95 to 103 atoms): 4,085 to 5,895 s each on 4 vCPUs (AMD EPYC, Intel Xeon).", "r²SCAN+rVV10 relaxation in VASP, 6 runs (95 to 103 atoms): 195 to 405 s each on 16 vCPUs (AMD EPYC, Intel Xeon).", "r²SCAN response to a field in VASP, 4 runs (95 to 103 atoms): 666 to 1,210 s each on 16 vCPUs (AMD EPYC, Intel Xeon).", "r²SCAN response to a field in VASP (again, by damped steps, as the Born charges had missed their sum rule) (100 atoms): 2,401 s on 16 vCPUs (AMD EPYC).", "r²SCAN+rVV10 force constants in VASP, 4 runs (95 to 103 atoms): 351 to 757 s each on 16 vCPUs (AMD EPYC, Intel Xeon).", "r²SCAN+rVV10 elastic constants in VASP, 6 runs (95 to 103 atoms): 593 to 1,527 s each on 16 vCPUs (AMD EPYC, Intel Xeon).", "HSE06 levels in VASP, 4 runs (95 to 103 atoms): 109 to 154 s each on 16 vCPUs (AMD EPYC, Intel Xeon).", "r²SCAN optical spectrum in VASP, 4 runs (95 to 103 atoms): 278 to 721 s each on 16 vCPUs (AMD EPYC, Intel Xeon)."]}